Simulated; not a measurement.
{"formula": "Ba3InGa3", "space_group": "C2/m", "property": "magnetic ground state among collinear orders", "method": {"name": "r²SCAN", "program": "dft", "known_error": "On metals with no moment on V to Ni or in an f shell in our tests, it told rightly whether a magnet has a net moment or is an antiferromagnet in 4 of 7, gave moments to 7 of 18 that have no magnetic order, and made weak magnets' moments several times too large. Its competing phases and elements may have used any of our builds. Put on one zero, their energies agreed within 0.13 meV per atom in nine of ten, but about one magnetic run in fifty ended in another state."}, "notes": ["The moments are spins alone, and a site's is that within a sphere whose radius is about 0.4 of its atom's shortest bond.", "A label such as Ba2 counts that element's sites, in the structure's order."], "caution": "Some of these results are doubtful; see the notes after them.", "values": {"magnetic_order": "ferromagnetic", "kind_of_order_is_decided_in_this_method": false, "net_moment_μB_per_formula_unit": 0.39, "magnetisation_T": 0.02, "site_moments_μB": {"Ba2": 0.04}, "spin_polarisation_at_fermi_level_percent": -3}, "structure": {"cell": {"a": 11.68, "b": 5.193, "c": 15.912, "beta": 108.83}, "sites": [["Ba", "4i", 0.0169, 0, 0.2658], ["Ba", "4i", 0.1909, 0, 0.5738], ["Ba", "4i", 0.3459, 0, 0.8832], ["In", "4i", 0.3429, 0, 0.104], ["Ga", "4i", 0.0969, 0, 0.9698], ["Ga", "4i", 0.3229, 0, 0.2785], ["Ga", "4i", 0.4955, 0, 0.5775]], "relaxed_in": "r²SCAN", "starting_structure": "a calculated one from the Alexandria database"}, "ground_state": {"method": "r²SCAN", "program": "dft", "energy_above_hull_meV_per_atom": 54}, "notes_on_the_results": {"notes": ["The polarisation is averaged over about 0.1 eV, and is negative since it favours the minority spin.", "The magnetic order is undecided, since a rougher run with opposed spins, which are slight within the atomic spheres, ended near or below parallel spins and wasn't followed up. The values are for the lowest of the other states. DFT often gives a metal weak moments that the real one lacks, so this one's may not be real.", "No state is clearly lower than this one, of those found from seven collinear starts. One rougher run, whose opposed spins are slight within the atomic spheres, ended 0.1 meV per magnetic atom above parallel spins, and isn't counted among the other states. The atoms that count as magnetic here are 2/3 of the Ba and 1/3 of the Ga."]}}